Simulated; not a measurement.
{"material": "amorphous Si₇₂Al₂₈ oxynitride with 37% N", "nominal_atomic_percent": {"Al": 10.9, "N": 22.6, "O": 38.48, "Si": 28.02}, "how_its_cells_were_made": "The learned potential PET-MAD-S 1.6 cooled 6 melts of about 102 atoms (starting temperature 3700 to 4300 K) at 81 to 94 K/ps, with its pressure corrected to DFT's, to 45% of their starting temperature, and then to 300 K in a few ps. VASP, in r²SCAN+rVV10 without spin, then relaxed each glass's atoms and volume at 0 K. Springs kept the hot anions from pairing. So fast a quench leaves more disorder than a real glass has, and the composition may really crystallise or unmix.", "cell": "Number 4 of 6. One cell's values scatter about the glass's.", "atoms_in_the_cell": {"Al": 11, "N": 23, "O": 38, "Si": 28}, "structure": {"method": "A learned potential's quench, last relaxed in r²SCAN+rVV10 by our DFT code.", "cubic_cell_side_angstrom": 10.648, "positions_angstrom": {"Al": [[7.23, 6.58, 9.95], [1.64, 8.01, 5.73], [9.77, 6.79, 0.31], [6.38, 8.97, 5.94], [7.18, 4.78, 1.6], [1.44, 4.66, 9.87], [5.73, 9.65, 8.87], [4.27, 7.61, 10.22], [2.09, 3.03, 3.11], [9.01, 10.45, 4.45], [2.65, 8.28, 2.45]], "N": [[5.58, 10.21, 4.77], [5.82, 0.52, 9.91], [3.14, 0.74, 5.99], [4.87, 9.41, 7.15], [1.56, 6.83, 2.57], [3.83, 7.01, 8.56], [7.31, 3.61, 6.68], [3.89, 3.37, 2.54], [9.82, 9.58, 7.96], [8.25, 5.57, 4.91], [5.38, 9.79, 1.85], [2.9, 6.51, 6.0], [9.68, 3.25, 4.58], [10.0, 0.72, 5.72], [1.92, 8.75, 7.42], [1.22, 2.74, 6.61], [0.19, 6.94, 5.06], [2.84, 4.79, 0.43], [6.01, 7.64, 0.1], [7.65, 9.7, 1.0], [6.11, 2.92, 8.74], [1.37, 1.66, 4.11], [0.7, 6.12, 10.63]], "O": [[6.86, 5.63, 8.6], [0.3, 3.62, 9.07], [4.14, 2.48, 0.04], [4.67, 4.77, 7.41], [8.53, 0.93, 3.21], [10.0, 5.38, 2.88], [4.19, 4.18, 5.0], [7.06, 7.48, 2.74], [1.29, 0.63, 8.13], [0.59, 3.26, 2.15], [3.16, 7.43, 0.87], [7.18, 8.84, 8.14], [6.34, 7.37, 5.27], [1.71, 9.44, 4.65], [3.96, 8.45, 3.52], [8.04, 9.85, 5.9], [10.07, 8.39, 1.07], [8.41, 3.46, 2.14], [3.6, 1.82, 8.33], [2.08, 4.93, 8.07], [1.7, 4.75, 4.16], [5.66, 4.49, 0.83], [5.84, 1.19, 6.79], [10.22, 4.96, 6.83], [8.21, 5.84, 0.66], [6.55, 1.67, 1.7], [8.9, 7.25, 6.95], [10.2, 0.1, 1.15], [3.97, 5.92, 3.42], [8.23, 1.18, 7.81], [3.49, 0.38, 3.36], [6.33, 5.14, 3.26], [4.0, 9.24, 9.47], [7.03, 2.9, 4.18], [8.82, 7.41, 9.54], [1.86, 9.62, 1.72], [1.04, 9.38, 9.87], [9.25, 9.2, 3.31]], "Si": [[0.87, 9.73, 8.31], [4.75, 0.19, 6.11], [0.22, 2.11, 5.28], [4.67, 9.89, 3.39], [9.07, 0.09, 6.95], [3.42, 5.81, 7.49], [4.88, 1.91, 9.39], [4.75, 4.47, 3.47], [2.03, 6.21, 1.03], [6.33, 0.24, 0.88], [9.13, 9.67, 1.78], [7.56, 2.12, 2.86], [0.62, 6.08, 3.67], [4.15, 3.83, 0.91], [2.36, 1.53, 7.29], [7.02, 6.52, 4.11], [2.32, 0.31, 4.5], [6.19, 4.4, 7.86], [3.53, 8.59, 7.98], [0.69, 4.03, 7.56], [3.13, 5.46, 4.76], [0.64, 9.6, 0.74], [8.72, 8.29, 8.16], [9.58, 6.2, 5.93], [9.94, 3.75, 2.93], [6.95, 2.12, 7.49], [6.48, 8.48, 1.52], [8.07, 3.83, 5.17]]}}, "density": {"method": "The volume that VASP's r²SCAN+rVV10 gave after the learned potential's quench.", "known_error": "It was 4% from the measured density (root mean square) in 45 oxide glasses and dense films.", "g_per_cm3": 2.77}, "thermal_conductivity": {"method": "Calculated by the harmonic theory of Allen and Feldman, in r²SCAN+rVV10 without spin, by our plane-wave PAW DFT code. That relaxed the cell's atoms again at its volume, to 0.003 eV/Å, and found its force constants by perturbation theory, at 500 eV and Γ. They were interpolated to 4×4×4 wavevectors, with the long-ranged forces of the Born charges. A mode's diffusivity sums its couplings to the others by the heat flux, and we gave that sum's delta function a Gaussian's standard deviation of 1.7 meV, which is four spacings of the lower half of the modes. The modes have Bose–Einstein statistics, and the structure is frozen at every temperature. Anharmonicity, the long free paths of sound waves, any electrons' heat and a film's interfaces are left out.", "known_error": "It usually reads low, and it failed its check on films. For about 55 bulk oxide glasses at room temperature, it gave a median 0.8 of the measured value, and 0.65 to 1.1 for eight in ten. About a quarter of those were measured as diffusivities, which we multiplied by our own heat capacities. For 19 oxide and nitride films the median was 0.8 too, but that range was 0.5 to 1.6, and it predicted the changes between one laboratory's films no better than assuming none. In–Zn and In–Ga–Zn oxides read 0.45 to 0.75, and no oxide of Hf or Zr could be checked. Other temperatures are nearly unchecked, and the cold values can be much lower still, as Si₃N₄'s was at 100 K.", "at_300_k_w_per_m_k": 1.15, "along_x_y_and_z_at_300_k_w_per_m_k": [1.2, 1.09, 1.17], "by_temperature_w_per_m_k": {"100 K": 0.469, "150 K": 0.721, "200 K": 0.909, "250 K": 1.05, "300 K": 1.15, "400 K": 1.3, "500 K": 1.39, "600 K": 1.44}}, "dielectric_response": {"method": "Perturbation theory in r²SCAN+rVV10 by our DFT code, on a shifted 2×2×2 mesh, with the ions' part from the harmonic modes at Γ. One soft mode can dominate that part in a cell.", "known_error": "These weren't themselves checked against measurements. In 356 oxide cells both constants were a median 2% above those of a method in VASP, whose static constant erred by about 25% against measured oxides. That one was 1.6 to 1.8 times too high for five of nine films with much La or Zr, and only 0.4 to 0.6 of the four highest measured constants, those of Nb₂O₅, SrTa₂O₆, LaLuO₃ and a bismuth borate.", "electronic_dielectric_constant": 2.98, "static_dielectric_constant": 7.59, "mean_born_charges_e": {"Al": 2.75, "N": -2.17, "O": -1.83, "Si": 3.18}}, "run_times": ["r²SCAN+rVV10 relaxation, perturbation theory with a field and Allen–Feldman sums in our DFT code (100 atoms): 393 s on 16 vCPUs (AMD EPYC)."]}